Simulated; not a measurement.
{"formula": "Sc3TiPd4", "space_group": "I4/mmm", "property": "magnetic ground state among collinear orders", "method": {"name": "r²SCAN", "program": "dft", "known_error": "On metals with no moment on V to Ni or in an f shell in our tests, it told rightly whether a magnet has a net moment or is an antiferromagnet in 4 of 7, gave moments to 7 of 18 that have no magnetic order, and made weak magnets' moments several times too large. Its competing phases and elements may have used any of our builds. Put on one zero, their energies agreed within 0.13 meV per atom in nine of ten, but about one magnetic run in fifty ended in another state."}, "notes": ["The moments are spins alone, and a site's is that within a sphere whose radius is about 0.4 of its atom's shortest bond.", "The polarisation is averaged over about 0.1 eV."], "caution": "Some of these results are doubtful; see the notes after them.", "values": {"magnetic_order": "ferromagnetic", "kind_of_order_is_decided_in_this_method": false, "net_moment_μB_per_formula_unit": 0.62, "magnetisation_T": 0.052, "site_moments_μB": {"Ti": 0.43}, "spin_polarisation_at_fermi_level_percent": 14, "list_of_orders": [{"order": "spins opposed in all of the Ti–Ti pairs at 7.28 Å", "energy_meV_per_magnetic_atom": -3.3}, {"order": "parallel spins", "energy_meV_per_magnetic_atom": 0}]}, "structure": {"cell": {"a": 4.629, "c": 12.956}, "sites": [["Sc", "2a", 0, 0, 0], ["Sc", "4e", 0, 0, 0.2524], ["Ti", "2b", 0, 0, 0.5], ["Pd", "8g", 0, 0.5, 0.1191]], "relaxed_in": "r²SCAN", "starting_structure": "a calculated one from the Alexandria database"}, "ground_state": {"method": "r²SCAN", "program": "dft", "energy_above_hull_meV_per_atom": 47}, "notes_on_the_results": {"notes": ["By their coarse meshes of k-points, the list's energies can be several meV off.", "The magnetic order is undecided, since the lowest states are too close to rank with confidence. One of them has opposed spins and no net moment, and the values are for another. DFT often gives a metal weak moments that the real one lacks, so this one's may not be real.", "This is the lowest state found from five collinear starts. The list's distances and energies, per Ti, are from rougher runs with fewer k-points, on the structure relaxed from parallel spins. With the full k-points, and relaxed only where that promised a gain, the best other state lies 3.6 meV per Ti higher."]}}